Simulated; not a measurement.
{"formula": "EuPtIn", "space_group": "Pnma", "property": "Bader charges", "method": {"name": "r²SCAN, with Bader's analysis of the density", "program": "our DFT code", "known_error": "In our tests on over 100 crystals, our DFT code's and VASP's mean charges of an element differed by 0.01 e in the median, and by about 0.3 e at most, in perchlorates, where our DFT code's match a calculation with all the electrons."}, "notes": ["A Bader charge is not an oxidation state: in a salt it's usually smaller, and in an alloy it also counts how the atoms share the space.", "Our own script averages the atoms' charges, and gives any maximum of the density on a bond between two like atoms of a non-metal or metalloid to those atoms.", "Electrons between the atoms, as in an electride, count as an atom's unless the density has a maximum there.", "The values leave out spin–orbit coupling.", "The remaining notes are on the crystal's structure and ground state.", "r²SCAN puts Eu's filled 4f levels too high, which narrows the gap of a compound of divalent Eu or closes it, and its volume can be 5% too small.", "r²SCAN can choose the wrong magnetic order in a metal."], "caution": "The crystal's structure or ground state is in some doubt; see the notes after the results.", "structure": {"cell": {"a": 7.395, "b": 4.48, "c": 8.457}, "sites": [["Eu", "4c", 0.0339, 0.25, 0.1788], ["Pt", "4c", 0.2683, 0.25, 0.878], ["In", "4c", 0.1461, 0.25, 0.5644]], "relaxed_in": "r²SCAN", "starting_structure": "a calculated one from the Materials Project"}, "values": {"mean_charges_e": {"Eu": 1.33, "Pt": -1.57, "In": 0.24}, "mean_basin_volumes_Å3": {"Eu": 19.8, "Pt": 28.8, "In": 21.5}}, "ground_state": {"method": "r²SCAN", "program": "our DFT code", "energy_above_hull_meV_per_atom": 0, "magnetic_order": "antiferromagnetic", "kind_of_order_is_decided_in_this_method": false}, "repeats": [{"of": "Bader's analysis", "report": ["The program critic2 divided VASP's r²SCAN density of our DFT code's structure among the atoms by Bader's method.", "Bader charges, in e, as each element's mean: Eu +1.33, Pt −1.56 and In +0.24."]}], "notes_on_the_results": {"notes": ["The remaining notes are on the crystal's structure and ground state.", "The magnetic order is undecided, since the lowest states are too close to rank with confidence.", "Spin–orbit coupling takes the ground state's density of states at the Fermi level from 0.86 to 1.07 per eV per atom. So large a change may come from a sharp peak, and is then unreliable."]}, "run_times": {"this_property": ["Our DFT code, r²SCAN single point with Bader charges (24 atoms, 160 k-points, spin-polarised): 3.1 min on 16 vCPUs (AMD EPYC)."]}}